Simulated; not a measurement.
{"formula": "Cu3ZnCr4O12", "space_group": "Im-3", "property": "electric field gradients and quadrupole couplings", "method": {"name": "r²SCAN+U (U = 3 eV on Cu and 1 eV on Cr)", "program": "dft", "known_error": "In our tests on 74 crystals, none a known magnet or with a U, 83 quadrupole couplings lay typically 10% from the measured ones, but small ones can be far off, and in four salts with nearly degenerate d orbitals Fe's Mössbauer splittings were mostly 1.6 to 3 times too large."}, "notes": ["The gradients are for atoms at rest. Vzz is the tensor's principal value of largest size. A coupling is the size of eQVzz/h, for the isotope's tabulated quadrupole moment Q (Stone, IAEA, INDC(NDS)-0833, 2021).", "The gradients are those of the magnetic state, whose order, uneven filling of the orbitals or slight distortion can give a site a gradient or an asymmetry that the structure's symmetry forbids. Where it makes a site's atoms differ, the largest is given. An NQR line leaves out the hyperfine field of that order, which would split it.", "The remaining notes are on the crystal's structure and ground state.", "r²SCAN+U can choose the wrong magnetic order, or give one to a crystal that really has none."], "caution": "Some of these results are doubtful; see the notes after them.", "values": {"sites": {"Cu": {"Vzz_1e21_V_per_m2": -10.9, "asymmetry": 0.25, "Vzz_axis": "along ⟨100⟩", "isotope": "63Cu", "quadrupole_coupling_size_MHz": 57.8, "highest_NQR_line_MHz": 29.2}, "Zn": {"Vzz_1e21_V_per_m2": 0.0}, "Cr": {"Vzz_1e21_V_per_m2": 0.07, "asymmetry": 0.0, "isotope": "53Cr", "quadrupole_coupling_size_MHz": 0.267, "highest_NQR_line_MHz": 0.134}, "O": {"Vzz_1e21_V_per_m2": -7.15, "asymmetry": 0.84, "isotope": "17O", "quadrupole_coupling_size_MHz": 4.43, "highest_NQR_line_MHz": 1.2}}}, "structure": {"cell": {"a": 7.202}, "sites": [["Cu", "6b", 0, 0.5, 0.5], ["Zn", "2a", 0, 0, 0], ["Cr", "8c", 0.25, 0.25, 0.25], ["O", "24g", 0, 0.1732, 0.3068]], "relaxed_in": "r²SCAN+U (U = 3 eV on Cu and 1 eV on Cr)", "starting_structure": "a calculated one from the Alexandria database"}, "ground_state": {"method": "r²SCAN+U", "program": "dft", "energy_above_hull_meV_per_atom": 128, "magnetic_order": "antiferromagnetic"}, "notes_on_the_results": {"notes": ["By Löwdin's projections, Cu's d orbitals hold 9.26 electrons, and dxy + dx²−y² − (dxz + dyz)/2 − dz² is −0.64, with z along the axis of Vzz. These counts move charge from anions to cations, so they compare only between sites with like neighbours, and to about 0.03 electron. A positive imbalance makes Vzz more positive, but uneven p orbitals, which aren't counted, often outweigh it.", "At Cr and O, a coarser mesh of k-points may change the gradient by up to a quarter, or by 0.04 × 10²¹ V/m² where it is small.", "Where the asymmetry is near 1, Vzz's sign and axis say little.", "The remaining notes are on the crystal's structure and ground state.", "The electrons with a U may settle in several states, and this is the lowest that a search found in this cell.", "The ground state's Fermi level lies about 0.2 eV below a gap of about 0.5 eV, with 2 holes between them for every 40 atoms.", "The crystal comes out as a metal with its U, which suits insulators: a U favours moments, and an order of charges or orbitals that would open a gap can be missed."]}, "run_times": {"this_property": ["r²SCAN+U single point with electric field gradients, 2 runs (40 atoms, spin-polarised): 25 s (128 k-points) and 41 s (250 k-points) on 16 vCPUs (Intel Xeon).", "r²SCAN+U single point (40 atoms, 250 k-points, spin-polarised): 30 s on 16 vCPUs (AMD EPYC).", "Together these used 26 vCPU-minutes."]}}